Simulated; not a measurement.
{"molecule": "Rh(OAc)3", "what": "How tris(acetato)rhodium ionises, takes up an electron and breaks into ions, in the gas", "formula": "C6H9O6Rh", "ligands": {"OAc": "acetato"}, "about": "Each species is calculated as one molecule in vacuum, in its lowest form found. Molecules are chosen to fill series, and some have never been made.", "series": ["The ions of M(OAc)3, in the gas", "The ions of Rh(OAc)2X, in the gas", "The ions of RhX3, in the gas", "The ions of RhH₃₋ₙ(OAc)ₙ, in the gas", "The ions of Rh(NH2)₃₋ₙ(OAc)ₙ, in the gas", "The ions of Rh(OAc)ₙ, in the gas", "Ions by the loss of OAc from M(OAc)3, in the gas", "Ions by the loss of OAc from Rh(OAc)2X, in the gas", "Ions by the loss of X from Rh(OAc)2X, in the gas", "Ions by the loss of X from RhX3, in the gas", "Ions by the loss of OAc from Rh(OAc)ₙ, in the gas"], "method": {"program": "PySCF 2.15.1, with density fitting. Our own code converges most of its orbitals, by direct minimisation, moves the atoms, and does some of its sums in a faster order.", "structures": "Relaxed in ωB97X-D3(BJ) and def2-TZVP (def2-SVP on C and H past 12 atoms), with core potentials beyond Kr, and with diffuse s and p functions for an anion. Differences of its forces gave the harmonic vibrations. Hirshfeld's charges and spins rest on spherical, spin-restricted Hartree–Fock atoms in their ground configurations, with fractional fillings.", "search": "A neutral's shapes, conformers and spins were searched with the learned potential OrbMol-v2, and then with DFT. Each ion was relaxed in its likely spins, first in def2-SVP, from the neutral's structure, from forms that the potential proposed and, with up to 8 atoms, from stretched and bent ones. It's the lowest form that any start reached, even if its bonds changed. Other isomers weren't searched for, and may lie lower.", "energies": "Differences of single points on those structures, with all electrons and scalar relativity (X2C), in x2c-TZVPPall with diffuse s, p and d functions (on H, x2c-TZVPall with a diffuse s). Each electronic state is the lowest found in ωB97X-D3(BJ), and the other methods start from it. Open shells are unrestricted, and so is a singlet where that was found to lower it. The main method is ωB97M-V, whose VV10 term is added after convergence, and B2GP-PLYP is a double hybrid. Each species has the spin that is lowest in ωB97M-V, unless all three other functionals put another lower. PBE0, and r²SCAN more so, tend to spread a hole or an extra electron too widely, which makes such ions too stable. An anion counts only if it holds its electron, in ωB97M-V and at its own structure, since the energy of one that doesn't depends on the basis.", "shared_terms": "Every method's value includes the same spin–orbit shift, from two-component X2C with Boettger's screening, in a split-valence basis, with 30% exact and 70% non-collinear Slater exchange, whose spin part is scaled where a transition metal's spin would otherwise change. In tests that scaling itself lowered a state by up to 0.14 eV (2% of an ionisation energy), and which states had it isn't recorded. The shift can also miss much of a degenerate level's lowering, which matters most in small radicals of heavy metals. Adiabatic values and thresholds are for 0 K, with the same unscaled zero-point energies. Vertical ones have none. An affinity is positive where the anion lies below the neutral.", "neutrals_whose_search_was_refined_in_PBE0-D3(BJ)_in_dft": ["Rh(OAc)3", "Rh(OAc)2", "OAc"]}, "checks_against_measurements": ["On 24 measured vertical ionisation energies of transition metals' compounds (d⁰ and d¹⁰ halides and oxides, metallocenes and two carbonyls), ωB97M-V is off by a mean of 0.22 eV (2.3%), which passes the limit of 5% that was set beforehand, as do its trends. It had no case like this one, so this counts as unchecked.", "On 23 measured adiabatic ionisation energies of transition metals' compounds (small oxides, carbonyls, Cp compounds and three monofluorides), ωB97M-V is off by a mean of 0.22 eV (2.9%), which passes the limit of 5% that was set beforehand, as do its trends. It had no case like this one, so this counts as unchecked.", "On 36 measured adiabatic electron affinities of transition metals' compounds (mostly oxides and carbonyls, with only two halides), ωB97M-V is off by a mean of 0.20 eV (9.8%), which passes the limit of 12% that was set beforehand, as do its trends. It had no case like this one, so this counts as unchecked.", "On 14 measured vertical detachment energies (two thirds of them of metal halides' closed-shell anions), ωB97M-V is off by a mean of 0.13 eV (2.7%), but that is too few to judge. It gave no value for 1 more. Its mean signed error is -2.0%, and its largest is 0.22 eV. Its differences between related molecules are 17% off, and 5 of the 5 that are clearly not zero have the right sign. The other methods' mean errors are PBE0-D3(BJ) 11.1% on 14, r²SCAN-D4 15.0% on 14, B2GP-PLYP-D3(BJ) 5.4% on 14, CCSD(T) 1.2% on 14.", "On 16 measured thresholds of dissociative ionisation (of halomethanes, three hydrides and three carbonyls), ωB97M-V is off by a mean of 0.25 eV (2.1%), which passes the limit of 3% that was set beforehand, as do its trends. It had no case like this one, so this counts as unchecked.", "Vertical affinities and the other thresholds have no check of their own."], "check_of_the_search": "120 of these molecules, of up to 25 atoms, were drawn at random and calculated again from other starts, with twice the search. Of 63 main-group ones, 59 kept their ionisation energies and adiabatic affinity within 0.05 eV (about 0.5% of an ionisation energy), and in 1 a value changed by over 0.2 eV or only one search found the ion. Of 57 with a transition metal, 54 kept their ionisation energies and adiabatic affinity within 0.05 eV (about 0.5% of an ionisation energy), and in none a value changed by over 0.2 eV or only one search found the ion.", "check_in_a_second_code": "Psi4 1.11 repeated ωB97M-V's single points for 56 small molecules drawn at random, from its own first guess and with no search for the electronic state. Of 99 adiabatic ionisation energies and affinities, 88 agree within 0.02 eV (about 0.2% of an ionisation energy, or 1% of an affinity), and 9 differ by over 0.1 eV. In 8 of those Psi4's total energies are the higher, as they would be if it stopped in a higher state. The median difference is 0.3 meV. ", "doubts": ["Some of these results are doubtful; see the notes after them."], "ionisation": {"vertical_ionisation_energy": {"eV": {"ωB97M-V": 9.16, "PBE0-D3(BJ)": 8.73, "r²SCAN-D4": 8.33, "B2GP-PLYP-D3(BJ)": 8.75}, "agreement": "They agree on its sign, and span 0.83 eV (9% of ωB97M-V's).", "of_which_eV": {"spin–orbit": -0.02}}, "adiabatic_ionisation_energy": {"eV": {"ωB97M-V": 8.96, "PBE0-D3(BJ)": 8.55, "r²SCAN-D4": 8.22, "B2GP-PLYP-D3(BJ)": 8.61}, "agreement": "They agree on its sign, and span 0.74 eV (8% of ωB97M-V's).", "of_which_eV": {"zero-point": -0.02, "spin–orbit": -0.01}}, "the_ion's_relaxation_from_the_neutral's_structure_in_ωB97M-V_eV": -0.2, "the_orbital_that_is_emptied_in_ωB97M-V": {"percent_on": {"Rh 4d": 79, "O 2p": 19}, "rms_radius_Å": 1.3, "without_that_electron_it_is_a": "doublet"}}, "attachment": {"vertical_electron_affinity": {"eV": {"ωB97M-V": 0.32, "PBE0-D3(BJ)": 0.25, "r²SCAN-D4": 0.17, "B2GP-PLYP-D3(BJ)": 0.27}, "agreement": "They agree on its sign, and span 0.15 eV (47% of ωB97M-V's).", "of_which_eV": {"spin–orbit": 0.02}}, "adiabatic_electron_affinity": {"eV": {"ωB97M-V": 2.04, "PBE0-D3(BJ)": 1.88, "r²SCAN-D4": 1.65, "B2GP-PLYP-D3(BJ)": 1.93}, "agreement": "They agree on its sign, and span 0.39 eV (19% of ωB97M-V's).", "of_which_eV": {"zero-point": 0.09, "spin–orbit": 0.01}}, "anion's_vertical_detachment_energy": {"eV": {"ωB97M-V": 3.94, "PBE0-D3(BJ)": 3.56, "r²SCAN-D4": 3.21, "B2GP-PLYP-D3(BJ)": 3.74}, "agreement": "They agree on its sign, and span 0.73 eV (19% of ωB97M-V's).", "of_which_eV": {"spin–orbit": -0.03}}, "the_ion's_relaxation_from_the_neutral's_structure_in_ωB97M-V_eV": -1.63, "the_extra_electron's_orbital_in_the_relaxed_anion_in_ωB97M-V": {"percent_on": {"Rh 4d": 84, "O 2p": 14}, "rms_radius_Å": 1.3, "without_that_electron_it_is_a": "triplet"}}, "breaking": {"a_threshold_is": "The least energy that an electron has to bring, for two parts at rest in their lowest forms. An ion can appear later than that, since no barrier or rate of breaking is calculated, and attachment happens only at the molecule's resonances, which aren't calculated either. A negative threshold means that the step gives out energy. To break a bond into neutrals or an ion pair, an electron usually has to excite the molecule first, which can take several eV more than the energy given. Only the breaks that are listed were calculated, and another, such as one within a ligand or the loss of H2 or HX, may need less.", "breaks": [{"parts": [{"species": "Rh(OAc)2", "name": "bis(acetato)rhodium", "spins": {"Rh(OAc)2": "doublet", "Rh(OAc)2⁺": "singlet", "Rh(OAc)2⁻": "singlet"}, "in_ωB97M-V_eV": {"adiabatic ionisation energy": 8.67, "adiabatic electron affinity": 1.69}}, {"species": "OAc", "name": "the neutral radical of the acetato ligand", "spins": {"OAc": "doublet", "OAc⁺": "singlet", "OAc⁻": "singlet"}, "in_ωB97M-V_eV": {"adiabatic ionisation energy, to OAc⁺ (rearranged)": 7.61, "adiabatic electron affinity": 3.23}, "notes": ["OAc⁺ has 1 stretched or broken C–C bond (2.47 Å) and 1 new C–O contact at a bonding distance (1.56 Å).", "In the search's def2-SVP, the lowest form with the neutral's bonds is a triplet 3.3 eV higher, which may not be a minimum."]}], "thresholds": [{"bond dissociation energy at 0 K": "Rh(OAc)3 → Rh(OAc)2 + OAc", "eV": {"ωB97M-V": 3.01, "PBE0-D3(BJ)": 2.85, "r²SCAN-D4": 3.06, "B2GP-PLYP-D3(BJ)": 3.03}, "agreement": "They agree on its sign, and span 0.21 eV (7% of ωB97M-V's).", "of_which_eV": {"zero-point": -0.17, "spin–orbit": -0.06}}, {"dissociative ionisation": "e⁻ + Rh(OAc)3 → Rh(OAc)2⁺ + OAc + 2 e⁻", "eV": {"ωB97M-V": 11.67, "PBE0-D3(BJ)": 11.38, "r²SCAN-D4": 11.35, "B2GP-PLYP-D3(BJ)": 11.55}, "agreement": "They agree on its sign, and span 0.32 eV (3% of ωB97M-V's).", "of_which_eV": {"zero-point": -0.16, "spin–orbit": -0.01}, "dissociation_energy_of_Rh(OAc)3⁺_into_these_in_ωB97M-V_eV": 2.72}, {"dissociative ionisation": "e⁻ + Rh(OAc)3 → Rh(OAc)2 + OAc⁺ (rearranged) + 2 e⁻", "eV": {"ωB97M-V": 10.61, "PBE0-D3(BJ)": 10.73, "r²SCAN-D4": 11.08, "B2GP-PLYP-D3(BJ)": 10.65}, "agreement": "They agree on its sign, and span 0.47 eV (4% of ωB97M-V's).", "of_which_eV": {"zero-point": -0.07, "spin–orbit": -0.06}, "dissociation_energy_of_Rh(OAc)3⁺_into_these_in_ωB97M-V_eV": 1.66}, {"dissociative attachment": "e⁻ + Rh(OAc)3 → Rh(OAc)2⁻ + OAc", "eV": {"ωB97M-V": 1.31, "PBE0-D3(BJ)": 1.35, "r²SCAN-D4": 1.57, "B2GP-PLYP-D3(BJ)": 1.29}, "agreement": "They agree on its sign, and span 0.28 eV (21% of ωB97M-V's).", "of_which_eV": {"zero-point": -0.21, "spin–orbit": 0.0}, "dissociation_energy_of_Rh(OAc)3⁻_into_these_in_ωB97M-V_eV": 3.35}, {"dissociative attachment": "e⁻ + Rh(OAc)3 → Rh(OAc)2 + OAc⁻", "eV": {"ωB97M-V": -0.22, "PBE0-D3(BJ)": -0.16, "r²SCAN-D4": 0.19, "B2GP-PLYP-D3(BJ)": -0.13}, "agreement": "They disagree on its sign, and span 0.41 eV (186% of ωB97M-V's).", "of_which_eV": {"zero-point": -0.13, "spin–orbit": -0.06}, "dissociation_energy_of_Rh(OAc)3⁻_into_these_in_ωB97M-V_eV": 1.81}, {"ion pair": "e⁻ + Rh(OAc)3 → Rh(OAc)2⁺ + OAc⁻ + e⁻", "eV": {"ωB97M-V": 8.44, "PBE0-D3(BJ)": 8.36, "r²SCAN-D4": 8.48, "B2GP-PLYP-D3(BJ)": 8.39}, "agreement": "They agree on its sign, and span 0.12 eV (1% of ωB97M-V's).", "of_which_eV": {"zero-point": -0.13, "spin–orbit": -0.01}}]}], "notes": ["In ωB97M-V the lowest dissociative ionisation here is e⁻ + Rh(OAc)3 → Rh(OAc)2 + OAc⁺ (rearranged) + 2 e⁻, at 10.61 eV. It's the lowest in the other methods too.", "Of the thresholds given, the lowest whose ion keeps its own bonds is e⁻ + Rh(OAc)3 → Rh(OAc)2⁺ + OAc + 2 e⁻, at 11.67 eV.", "In ωB97M-V the lowest dissociative attachment here is e⁻ + Rh(OAc)3 → Rh(OAc)2 + OAc⁻, at -0.22 eV. It's the lowest in the other methods too."]}, "structures": [{"species": "Rh(OAc)3", "spin": "singlet", "in_ωB97X-D3(BJ)": {"parts": [{"part": "Rh", "count": 1, "Hirshfeld_charge_e": 0.58}, {"part": "OAc", "count": 3, "distances_Å": {"Rh–O": [2.044, 2.045]}, "Hirshfeld_charge_e": -0.19}], "angles_degrees": {"O–Rh–O": [64, 88, 105, 165]}, "zero_point_energy_eV": 4.292, "atoms_Å": "Rh 0.000 0.000 0.000; O 1.547 -0.973 -0.918; C 1.577 -0.072 -1.819; C 2.586 -0.092 -2.923; O 0.718 0.863 -1.708; H 2.854 -1.128 -3.169; H 3.490 0.429 -2.572; H 2.195 0.434 -3.803; O -0.199 -0.932 1.810; C 0.778 -0.252 2.265; C 1.291 -0.437 3.658; O 1.314 0.575 1.457; H 1.689 0.512 4.041; H 0.495 -0.821 4.308; H 2.111 -1.172 3.629; O -1.661 -0.555 -1.056; C -2.345 0.327 -0.440; C -3.810 0.502 -0.683; O -1.716 1.030 0.417; H -4.112 1.531 -0.451; H -4.355 -0.184 -0.014; H -4.055 0.244 -1.721"}}, {"species": "Rh(OAc)3⁺", "spin": "doublet", "⟨S²⟩_in_ωB97M-V": 0.75, "spins_relaxed": ["doublet", "quartet"], "starts_relaxed": {"by the learned potential": 36, "by DFT": 3}, "in_ωB97X-D3(BJ)": {"parts": [{"part": "Rh", "count": 1, "Hirshfeld_charge_e": 0.83, "Hirshfeld_spin": 0.82}, {"part": "OAc", "count": 3, "distances_Å": {"Rh–O": [1.993, 1.993]}, "Hirshfeld_charge_e": 0.06, "Hirshfeld_spin": 0.06}], "angles_degrees": {"O–Rh–O": [65, 86, 105, 167]}, "zero_point_energy_eV": 4.276, "atoms_Å": "Rh 0.000 0.000 0.000; O -1.129 -0.335 -1.608; C -0.599 -1.494 -1.772; C -0.942 -2.403 -2.888; O 0.285 -1.765 -0.879; H -1.973 -2.224 -3.218; H -0.259 -2.182 -3.725; H -0.792 -3.447 -2.582; O 1.442 0.137 1.368; C 2.307 0.437 0.466; C 3.725 0.740 0.762; O 1.801 0.474 -0.714; H 3.799 1.816 0.991; H 4.349 0.522 -0.114; H 4.054 0.172 1.642; O -0.707 1.687 0.789; C -1.704 1.060 1.304; C -2.736 1.712 2.141; O -1.690 -0.197 1.039; H -2.382 1.695 3.186; H -3.680 1.155 2.080; H -2.865 2.758 1.833"}}, {"species": "Rh(OAc)3⁻", "spin": "doublet", "⟨S²⟩_in_ωB97M-V": 0.75, "spins_relaxed": ["doublet", "quartet"], "starts_relaxed": {"by the learned potential": 56, "by DFT": 6}, "in_ωB97X-D3(BJ)": {"parts": [{"part": "Rh", "count": 1, "Hirshfeld_charge_e": 0.48, "Hirshfeld_spin": 0.9}, {"part": "OAc", "count": 2, "distances_Å": {"Rh–O": [2.036, 2.687]}, "Hirshfeld_charge_e": -0.52, "Hirshfeld_spin": 0.04}, {"part": "OAc", "count": 1, "distances_Å": {"Rh–O": [2.141, 2.142]}, "Hirshfeld_charge_e": -0.43, "Hirshfeld_spin": 0.01}], "angles_degrees": {"O–Rh–O": [54, 62, 87, 94, 95, 106, 122, 123, 138, 167]}, "zero_point_energy_eV": 4.198, "atoms_Å": "Rh 0.000 0.000 0.000; O 0.089 1.814 0.921; C 0.157 2.679 -0.028; C 0.310 4.128 0.415; O 0.130 2.384 -1.232; H -0.086 4.806 -0.354; H 1.384 4.339 0.546; H -0.191 4.299 1.378; O 2.017 -0.122 0.251; C 2.189 -0.802 1.328; C 3.636 -0.968 1.773; O 1.261 -1.280 1.998; H 3.742 -1.864 2.400; H 3.919 -0.086 2.371; H 4.309 -1.021 0.905; O -0.562 -1.796 -1.022; C -1.774 -1.426 -0.979; C -2.861 -2.317 -1.535; O -2.071 -0.317 -0.441; H -3.200 -2.996 -0.736; H -3.717 -1.714 -1.867; H -2.469 -2.925 -2.363"}}], "notes_on_the_results": {"doubts": ["ωB97M-V lies 0.41 eV outside the other functionals' range for the vertical ionisation energy (and over 0.3 eV for the adiabatic ionisation energy), so the main value is unsure. In smaller compounds of transition metals where it did so, CCSD(T) usually lay towards the others.", "The methods disagree on the spin of Rh(OAc)2⁺: the triplet is lower in PBE0-D3(BJ) and r²SCAN-D4, by up to 0.13 eV. The relaxed Rh(OAc)2⁺ is taken as the singlet in every method."]}, "run_times": ["ωB97X-D3(BJ) relaxations of a neutral species, with its vibrations, and its single points in four functionals and with spin–orbit coupling, and its ions at that structure, its Hartree–Fock orbitals and its dipole in small fields, in PySCF (22 atoms): 2,391 s on 16 vCPUs (Intel Xeon).", "search over the ions' shapes, conformers and spins, with the learned potential OrbMol-v2, 3 runs (7 to 22 atoms): 53 to 226 s each on 4 vCPUs (AMD EPYC).", "ωB97X-D3(BJ) relaxations of a cation, with its vibrations, and its single points in four functionals and with spin–orbit coupling, in PySCF (22 atoms): 2,689 s on 16 vCPUs (AMD EPYC).", "ωB97X-D3(BJ) relaxations of an anion, with its vibrations, and its single points in four functionals and with spin–orbit coupling, in PySCF (22 atoms): 6,203 s on 16 vCPUs (AMD EPYC).", "ωB97X-D3(BJ) relaxations of a neutral species, with its vibrations, and its single points in four functionals and with spin–orbit coupling, and its ions at that structure, its Hartree–Fock orbitals and its dipole in small fields, in PySCF (15 atoms): 1,987 s on 8 vCPUs (Intel Xeon).", "ωB97X-D3(BJ) relaxations of a cation, with its vibrations, and its single points in four functionals and with spin–orbit coupling, in PySCF (15 atoms): 1,712 s on 8 vCPUs (AMD EPYC).", "ωB97X-D3(BJ) relaxations of an anion, with its vibrations, and its single points in four functionals and with spin–orbit coupling, in PySCF (15 atoms): 2,755 s on 8 vCPUs (AMD EPYC).", "ωB97X-D3(BJ) relaxations of a neutral species, with its vibrations, and its single points in four functionals and with spin–orbit coupling, and its ions at that structure, its Hartree–Fock orbitals and its dipole in small fields, in PySCF (7 atoms): 346 s on 4 vCPUs (AMD EPYC).", "ωB97X-D3(BJ) relaxations of a cation, with its vibrations, and its single points in four functionals and with spin–orbit coupling, in PySCF (7 atoms): 206 s on 4 vCPUs (AMD EPYC).", "ωB97X-D3(BJ) relaxations of an anion, with its vibrations, and its single points in four functionals and with spin–orbit coupling, in PySCF (7 atoms): 265 s on 4 vCPUs (AMD EPYC)."]}